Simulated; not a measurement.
{"formula": "SbP4O12", "space_group": "C2/c", "property": "orbital make-up of the electronic states", "method": {"name": "r²SCAN, with Löwdin's projections of the states", "program": "our DFT code", "known_error": "In our tests on 61 crystals, our DFT code and VASP agreed within 0.05 eV on a centre and 1 point on a share nine times in ten, but another choice of orbitals often changes a share by 10 to 60% of itself, and typically moves a centre by 0.1 eV, or by 0.3 for an early metal's d and 0.7 for a metal's p."}, "notes": ["Our DFT code projects the states on free atoms' orbitals, made orthogonal by Löwdin's method, and our own script averages over energy, so counts and shares are approximate.", "A shell's centre is the mean energy of the middle 80% of its filled states, over all its element's atoms, and its marks are the means around their 10% and 90% points. Its count includes its share of the bonds, so a formally empty shell has one too.", "Energies are from the Fermi level, and states are counted down to −12 eV, or −17 for Sb 5s. A shell may have gaps between its marks, so its centre is a mean and needn't be a level. Weight in a distant band can pull a mark far out, and the centre too.", "Densities of states are of both spins, and are converged to about 5%, except beside narrow peaks and in dips. Those at the Fermi level are averaged over about 0.1 eV, so beside a steep edge they take in its tail.", "The rest of the states lies in shells that aren't named, such as most elements' outer s, or in no orbital, as between the atoms.", "These states are calculated without spin–orbit coupling, which would split Sb 5p."], "caution": "Some of these results are doubtful; see the notes after them.", "structure": {"cell": {"a": 11.973, "b": 8.571, "c": 10.128, "beta": 118.96}, "sites": [["Sb", "4c", 0.25, 0.25, 0], ["P", "8f", 0.016, 0.2303, 0.4778], ["P", "8f", 0.1845, -0.0016, 0.6986], ["O", "8f", 0.041, 0.3696, 0.4163], ["O", "8f", 0.0539, 0.2316, 0.9289], ["O", "8f", 0.0593, 0.0984, 0.153], ["O", "8f", 0.1468, 0.1359, 0.5814], ["O", "8f", 0.2181, 0.3987, 0.8172], ["O", "8f", 0.2315, 0.0598, 0.8555]], "relaxed_in": "r²SCAN", "starting_structure": "a calculated one from the Materials Project"}, "values": {"filled_shells": {"Sb 5s": {"electrons_per_atom": 1.3, "centre_eV": -7.93, "lower_mark_eV": -12.8, "upper_mark_eV": -0.2}, "Sb 5p": {"electrons_per_atom": 1.1, "centre_eV": -8.14, "lower_mark_eV": -9.4, "upper_mark_eV": -4.7}, "P 3p": {"electrons_per_atom": 1.0, "centre_eV": -7.31, "lower_mark_eV": -10.6, "upper_mark_eV": -3.1}, "O 2p": {"electrons_per_atom": 4.7, "centre_eV": -5.05, "lower_mark_eV": -8.8, "upper_mark_eV": -2.6}}, "states_at_the_fermi_level_per_eV_per_atom": 0.15, "mean_states_per_eV_per_atom_in_ranges_from_the_fermi_level": {"−1.5 to 0 eV": 0.039, "−0.3 to 0 eV": 0.12, "0 to 0.3 eV": 0.14, "0 to 1.5 eV": 0.04}, "shares_at_the_fermi_level_percent": {"O 2p": 42, "Sb 5s": 41, "P 3p": 3, "the rest": 13}, "states_at_the_fermi_level_per_eV_per_atom_of_its_element": {"Sb 5s": 1.05, "Sb 5p": 0.012, "P 3p": 0.022, "O 2p": 0.088}}, "ground_state": {"method": "r²SCAN", "program": "our DFT code", "energy_above_hull_meV_per_atom": 78, "magnetic_order": "none"}, "notes_on_the_results": {"notes": ["What a shell has below the lowest energy that is counted, as in the 2s bands of N, O and F, is left out, so its count can be short. That limit may run through a band here, so the marks and centres of P 3p may depend on it.", "Within 1.5 eV of the Fermi level the density of states, per eV and atom and averaged over about 0.1 eV, is highest (0.16) at +0.05 eV. It stays above half of that from −0.42 to +0.33 eV. Within 1.5 eV of the Fermi level it is lowest (0.000) at the upper end of that range.", "The remaining notes are on the crystal's structure and ground state.", "Another structure of this formula, one from the Materials Project in space group C2/c too but with its atoms arranged differently, lies 36 meV per atom below the crystal.", "The ground state's bands, in r²SCAN, touch or overlap only slightly, and that functional can close a real gap."]}, "run_times": {"this_property": ["Our DFT code, r²SCAN single point with density of states (34 atoms, 6×6×6 k-mesh, 11×11×11 k-mesh for the density of states): 4.5 min on 16 vCPUs (Intel Xeon)."]}}